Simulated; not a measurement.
{"material": "amorphous AlTaO₄ on GaAs", "family": "amorphous insulators on silicon, germanium and other cubic channels", "design": {"channel": "GaAs", "host": "Al", "guest": "Ta", "share": 0.5, "nitrogen": 0}, "what": "one cell of amorphous AlTaO₄", "formula": "Al18Ta18O72", "method": "Quenched from the melt with the learned potential PET-MAD, which also gave the vibrations, and relaxed with its cell in r²SCAN (our DFT code). The gap with vibrations is from one snapshot, so its difference from the gap at rest is noisy. A gap is at Γ. It passes over one filled level for every 20 anions, and up to as many empty ones that are spread over fewer than ten atoms. The optical permittivity is from r²SCAN in VASP.", "check_against_measurements": {"summary": "This method failed its check, against internal photoemission from one group on 12 channels and photoemission from seven groups on silicon. Between channels, a change in the insulator's conduction edge over the channel's valence edge was 0.68 eV off (root mean square), where 0.5 was allowed and predicting no change gives 0.70. A change of insulator was 0.69 eV off for electrons, against 0.64, and 0.87 for holes, against 0.92. Without silica, both were about twice as far off as predicting no change. Against internal photoemission, the conduction edges of insulators other than silica lay 0.5 eV too low on silicon, on average, and 0.5 eV too high on germanium. Barriers for holes were 0.7 eV too high on average, and Al₂O₃'s and HfO₂'s on silicon 0.9 to 2.3 eV too high. Nine of the alloy channels weren't compared, SiGe among them. The channel's gap, which the barrier for electrons subtracts, is unchecked, as are the density, the permittivity and the bonds.", "properties": {}}, "caveats": ["By our own rule, a cell is partly crystallised if its cations' strongest Bragg peak is over half a perfect crystal's. Glassy ones have 0.15 to 0.4 of it, and some lie between.", "The hybrid's gaps of these glasses can miss those of real films by about 2 eV either way. Silica's is 9.9 eV against a measured 8.9 (Afanas'ev and Stesmans, 2000)."], "quench_ps": 14.1, "partly_crystallised": false, "density_g_cm3": 5.357, "optical_permittivity_zz": 3.327, "gap_ev": {"r2scan": 4.18, "hse06": 5.302, "dielectric_dependent_pbe0": 6.562, "dielectric_dependent_pbe0_with_vibrations": 6.392}, "cations": {"Al": {"anions_around": 4.5, "median_bond_angstrom": 1.803}, "Ta": {"anions_around": 5.778, "median_bond_angstrom": 1.987}}, "largest_force_left_ev_angstrom": 0.031, "structure_from_learned_potential": {"lattice_angstrom": [[11.516, 0.0, 0.0], [0.0, 11.516, 0.0], [0.0, 0.0, 11.516]], "sites_fractional": [["O", 0.1607, 0.4104, 0.6512], ["Al", 0.3153, 0.1116, 0.3319], ["O", 0.9389, 0.7158, 0.9329], ["O", 0.9728, 0.2973, 0.7113], ["Ta", 0.4337, 0.4673, 0.8978], ["Al", 0.357, 0.6549, 0.7383], ["O", 0.0786, 0.8529, 0.2341], ["O", 0.969, 0.0907, 0.8413], ["Al", 0.9708, 0.494, 0.4074], ["O", 0.7767, 0.8771, 0.599], ["O", 0.0439, 0.6519, 0.1734], ["O", 0.1467, 0.6675, 0.9829], ["Ta", 0.2795, 0.003, 0.0593], ["O", 0.091, 0.0052, 0.05], ["O", 0.0475, 0.6254, 0.405], ["O", 0.143, 0.0054, 0.6577], ["Al", 0.1639, 0.7469, 0.1324], ["Al", 0.7578, 0.1591, 0.1316], ["O", 0.5821, 0.8288, 0.7716], ["O", 0.4227, 0.132, 0.7588], ["O", 0.8906, 0.0669, 0.1903], ["O", 0.0459, 0.0364, 0.3901], ["O", 0.6664, 0.6703, 0.4549], ["O", 0.3218, 0.5068, 0.7698], ["O", 0.5935, 0.2366, 0.137], ["Al", 0.2271, 0.3763, 0.7909], ["Ta", 0.721, 0.4985, 0.8631], ["O", 0.5241, 0.4832, 0.0429], ["O", 0.8661, 0.4675, 0.8015], ["O", 0.9215, 0.4858, 0.5527], ["O", 0.8129, 0.7747, 0.3284], ["O", 0.7632, 0.6504, 0.1285], ["O", 0.1873, 0.2168, 0.7901], ["Ta", 0.4023, 0.072, 0.6124], ["Ta", 0.832, 0.4505, 0.166], ["Ta", 0.0418, 0.0282, 0.2179], ["O", 0.7896, 0.9945, 0.382], ["O", 0.9881, 0.8331, 0.4533], ["O", 0.3533, 0.3252, 0.8735], ["O", 0.8607, 0.9272, 0.9286], ["Ta", 0.2374, 0.3391, 0.5146], ["O", 0.123, 0.434, 0.889], ["Al", 0.5706, 0.7406, 0.9031], ["O", 0.243, 0.2498, 0.3542], ["O", 0.3266, 0.458, 0.4513], ["O", 0.4579, 0.1227, 0.3067], ["O", 0.7031, 0.6575, 0.9054], ["O", 0.0454, 0.6137, 0.7411], ["Ta", 0.9913, 0.4696, 0.6939], ["Al", 0.5478, 0.8566, 0.1136], ["O", 0.773, 0.1616, 0.985], ["Ta", 0.8902, 0.9521, 0.4963], ["Ta", 0.8126, 0.7735, 0.0091], ["Al", 0.0885, 0.718, 0.8453], ["O", 0.4827, 0.7213, 0.0666], ["O", 0.5544, 0.4593, 0.4829], ["Ta", 0.5895, 0.5888, 0.571], ["Ta", 0.1161, 0.5118, 0.0299], ["O", 0.2621, 0.8427, 0.0666], ["Al", 0.1446, 0.0521, 0.5092], ["O", 0.5075, 0.6185, 0.2921], ["O", 0.3504, 0.9334, 0.6694], ["Ta", 0.6519, 0.9392, 0.6805], ["Ta", 0.4097, 0.5924, 0.144], ["O", 0.6703, 0.0328, 0.1811], ["O", 0.5795, 0.4164, 0.8342], ["O", 0.3523, 0.2373, 0.5698], ["Ta", 0.6899, 0.6547, 0.2841], ["Al", 0.4533, 0.484, 0.3714], ["O", 0.435, 0.4262, 0.2313], ["O", 0.2909, 0.0414, 0.4674], ["Al", 0.8154, 0.0683, 0.8843], ["O", 0.4533, 0.9787, 0.1089], ["O", 0.4663, 0.6388, 0.8521], ["O", 0.2765, 0.6576, 0.1991], ["Ta", 0.0472, 0.158, 0.7053], ["Al", 0.5307, 0.1027, 0.1804], ["O", 0.5559, 0.0217, 0.576], ["Al", 0.2236, 0.9087, 0.761], ["Al", 0.0117, 0.9649, 0.9237], ["Al", 0.319, 0.1627, 0.8688], ["O", 0.8081, 0.2958, 0.1839], ["O", 0.3171, 0.5215, 0.0167], ["O", 0.243, 0.7495, 0.768], ["O", 0.9352, 0.0707, 0.5995], ["Al", 0.7562, 0.9176, 0.2494], ["O", 0.6702, 0.476, 0.2338], ["O", 0.0976, 0.394, 0.4273], ["Ta", 0.9762, 0.7285, 0.3081], ["O", 0.1235, 0.1985, 0.5533], ["O", 0.9677, 0.4052, 0.275], ["O", 0.684, 0.5599, 0.6944], ["O", 0.7492, 0.4422, 0.0119], ["Al", 0.5671, 0.3841, 0.1565], ["O", 0.7185, 0.0503, 0.7689], ["O", 0.6452, 0.8462, 0.9939], ["O", 0.6291, 0.8155, 0.2376], ["O", 0.2322, 0.042, 0.2208], ["O", 0.0715, 0.1958, 0.1958], ["O", 0.849, 0.5665, 0.3134], ["O", 0.3349, 0.1555, 0.0216], ["Ta", 0.1168, 0.3279, 0.2686], ["O", 0.0853, 0.8704, 0.8355], ["O", 0.4492, 0.6569, 0.6152], ["O", 0.8561, 0.8555, 0.1409], ["O", 0.9631, 0.4736, 0.0578], ["O", 0.2663, 0.0053, 0.8832], ["O", 0.1808, 0.4217, 0.1562]]}, "structure_after_r2scan": {"lattice_angstrom": [[11.518, 0.069, 0.067], [0.069, 11.484, -0.077], [0.067, -0.077, 11.47]], "sites_fractional": [["O", 0.1594, 0.4095, 0.6529], ["Al", 0.3145, 0.1116, 0.329], ["O", 0.9407, 0.7155, 0.9337], ["O", 0.9704, 0.2988, 0.7113], ["Ta", 0.4336, 0.4648, 0.8975], ["Al", 0.3584, 0.6524, 0.7386], ["O", 0.0785, 0.8526, 0.2303], ["O", 0.9675, 0.0902, 0.8409], ["Al", 0.9701, 0.495, 0.4091], ["O", 0.7792, 0.8768, 0.6005], ["O", 0.0488, 0.6506, 0.169], ["O", 0.1503, 0.6708, 0.9808], ["Ta", 0.2791, 0.0032, 0.0553], ["O", 0.0919, 0.0044, 0.0482], ["O", 0.0472, 0.6254, 0.401], ["O", 0.1403, 0.0034, 0.6547], ["Al", 0.167, 0.7505, 0.1301], ["Al", 0.7575, 0.1609, 0.1333], ["O", 0.5833, 0.8233, 0.7723], ["O", 0.4218, 0.1284, 0.7542], ["O", 0.8909, 0.0703, 0.1906], ["O", 0.0449, 0.0381, 0.3888], ["O", 0.6694, 0.6689, 0.4579], ["O", 0.3223, 0.505, 0.7693], ["O", 0.593, 0.2379, 0.1359], ["Al", 0.2256, 0.3775, 0.7927], ["Ta", 0.7197, 0.4932, 0.8663], ["O", 0.5255, 0.4853, 0.0417], ["O", 0.868, 0.4706, 0.8067], ["O", 0.9195, 0.4879, 0.5545], ["O", 0.8113, 0.7774, 0.3306], ["O", 0.7643, 0.6515, 0.1296], ["O", 0.1852, 0.2173, 0.7909], ["Ta", 0.4028, 0.0679, 0.6065], ["Ta", 0.8318, 0.4498, 0.1688], ["Ta", 0.0411, 0.0298, 0.2176], ["O", 0.7888, 0.9986, 0.3839], ["O", 0.9896, 0.8354, 0.4493], ["O", 0.3511, 0.3238, 0.8728], ["O", 0.8599, 0.928, 0.9302], ["Ta", 0.2384, 0.3384, 0.5138], ["O", 0.1215, 0.4391, 0.891], ["Al", 0.5711, 0.7371, 0.9044], ["O", 0.2426, 0.2503, 0.353], ["O", 0.328, 0.4574, 0.4532], ["O", 0.4572, 0.1242, 0.3055], ["O", 0.7037, 0.6532, 0.9071], ["O", 0.0458, 0.6158, 0.7386], ["Ta", 0.9914, 0.4713, 0.6944], ["Al", 0.5472, 0.8563, 0.1144], ["O", 0.7755, 0.1651, 0.9866], ["Ta", 0.8888, 0.9536, 0.4966], ["Ta", 0.8127, 0.7731, 0.0107], ["Al", 0.0914, 0.7182, 0.844], ["O", 0.4861, 0.72, 0.0673], ["O", 0.5576, 0.4565, 0.4807], ["Ta", 0.5923, 0.5844, 0.5724], ["Ta", 0.1144, 0.5173, 0.0351], ["O", 0.2683, 0.8426, 0.0627], ["Al", 0.1443, 0.0506, 0.5071], ["O", 0.5049, 0.6228, 0.2977], ["O", 0.3483, 0.9311, 0.6634], ["Ta", 0.6511, 0.9362, 0.6828], ["Ta", 0.4107, 0.5932, 0.1465], ["O", 0.6712, 0.0347, 0.1818], ["O", 0.5794, 0.4087, 0.8362], ["O", 0.3524, 0.2352, 0.5678], ["Ta", 0.6874, 0.6579, 0.2872], ["Al", 0.4546, 0.4862, 0.3733], ["O", 0.4374, 0.4297, 0.2313], ["O", 0.2904, 0.0393, 0.4629], ["Al", 0.8135, 0.0687, 0.8845], ["O", 0.4545, 0.98, 0.1075], ["O", 0.4661, 0.6358, 0.8525], ["O", 0.2776, 0.6631, 0.201], ["Ta", 0.0462, 0.1591, 0.7053], ["Al", 0.5306, 0.1045, 0.1778], ["O", 0.5573, 0.0151, 0.5736], ["Al", 0.2218, 0.9074, 0.7567], ["Al", 0.0099, 0.9654, 0.9232], ["Al", 0.318, 0.1617, 0.8657], ["O", 0.8038, 0.2966, 0.1912], ["O", 0.3179, 0.5219, 0.0197], ["O", 0.2436, 0.7486, 0.7662], ["O", 0.9323, 0.0733, 0.5994], ["Al", 0.7547, 0.919, 0.2519], ["O", 0.6687, 0.4813, 0.236], ["O", 0.0985, 0.3958, 0.4282], ["Ta", 0.9751, 0.7289, 0.3066], ["O", 0.1236, 0.1979, 0.5533], ["O", 0.9654, 0.4034, 0.2789], ["O", 0.6825, 0.5498, 0.6968], ["O", 0.7479, 0.4388, 0.0163], ["Al", 0.5706, 0.387, 0.1541], ["O", 0.7135, 0.0489, 0.7728], ["O", 0.646, 0.8449, 0.9945], ["O", 0.627, 0.8179, 0.24], ["O", 0.2314, 0.0419, 0.2186], ["O", 0.0719, 0.1963, 0.1937], ["O", 0.85, 0.5699, 0.3131], ["O", 0.338, 0.1536, 0.0186], ["Ta", 0.1159, 0.3289, 0.2677], ["O", 0.0835, 0.8704, 0.8326], ["O", 0.4504, 0.6526, 0.6142], ["O", 0.8566, 0.8566, 0.1429], ["O", 0.9628, 0.4713, 0.0616], ["O", 0.2651, 0.0048, 0.879], ["O", 0.1809, 0.4231, 0.1569]]}, "run_times": ["r²SCAN and HSE06 on the channel's crystal in our DFT code (8 atoms): 46 s on 16 vCPUs (Intel Xeon).", "melt, quench and vibrations of the glass with PET-MAD, 6 runs (108 atoms): 1,697 to 1,790 s each on 4 vCPUs (AMD EPYC).", "r²SCAN relaxation of the glass in our DFT code, 6 runs (108 atoms): 125 to 575 s each on 16 vCPUs (AMD EPYC).", "levels of the glass in our DFT code, once with HSE06 and twice with dielectric-dependent PBE0, 6 runs (108 atoms): 189 to 618 s each on 16 vCPUs (AMD EPYC, Intel Xeon).", "melt and quench of the insulator on the channel with PET-MAD, 10 runs (238 atoms): 614 to 1,431 s each on 16 vCPUs (AMD EPYC, Intel Xeon).", "r²SCAN relaxation of the stack in our DFT code, 10 runs (238 atoms): 242 to 661 s each on 16 vCPUs (AMD EPYC, Intel Xeon)."]}